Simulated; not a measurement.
{"formula": "Zn2In2F7", "space_group": "C2/m", "property": "relaxed structure and formation energy", "method": {"name": "r²SCAN", "program": "dft", "known_error": "On oxides and halides in our tests, it missed measured formation enthalpies by 0.07 eV per atom and volumes by 1% on average. Its competing phases and elements may have used any of our builds. Put on one zero, their energies agreed within 0.13 meV per atom in nine of ten, but about one magnetic run in fifty ended in another state."}, "notes": ["A learned potential took the relaxation's first steps, and DFT finished it. No distortion of lower symmetry was looked for, except any that an order of spins or orbitals brings, so the crystal may be unstable against one.", "The hull is built from a list of measured and predicted phases of these elements, in the same method. Most of those were relaxed by a learned potential and then loosely by DFT, which in a few left the potential's cell as it was.", "The states at the Fermi level are averaged over about 0.1 eV.", "A label such as F1 counts that element's sites, in the structure's order.", "The formation energy is relative to hcp Zn, tetragonal In and F₂ molecules.", "Our list of phases has no other structure of this formula, so none was compared."], "caution": "Some of these results are doubtful; see the notes after them.", "values": {"formation_energy_eV_per_atom": -2.334, "energy_above_hull_meV_per_atom": 102, "cohesive_energy_eV_per_atom": 3.6, "band_gap_eV": 0.0, "states_at_fermi_level_per_eV_per_atom": 0.16, "unenhanced_sommerfeld_coefficient_mJ_per_K2_per_mol_of_atoms": 0.38, "density_g_per_cm3": 5.54, "volume_Å3_per_atom": 13.45, "magnetic_order": "none", "dimensions_of_bonding": 3, "is_polar": false, "nearest_neighbours_Å": {"Zn–F": 2.01, "In–F": 2.26}, "neighbours": {"Zn": "6 F (2 at 2.01, 2 at 2.03 and 2 at 2.17 Å)", "In": "6 F (2 at 2.26, 2 at 2.41 and 2 at 2.73 Å) and 1 In at 2.97 Å [2 more F at 3.07 Å]", "F1": "2 Zn at 2.01 Å (180° apart)", "F2": "1 Zn at 2.01 Å and 2 In at 2.26 Å", "F3": "2 Zn at 2.03 and 2.17 Å (104° apart) and 2 In at 2.41 and 2.73 Å"}, "shortest_distances_of_other_pairs_Å": {"Zn–Zn": 3.31, "Zn–In": 3.62}, "lowest_mixture_of_other_formulas": [{"formula": "ZnF2", "space_group": "P4_2/mnm", "share_of_atoms": 0.545, "formation_energy_eV_per_atom": -2.591, "structure_is_from": "the Materials Project"}, {"formula": "InF2", "space_group": "C2/c", "share_of_atoms": 0.409, "formation_energy_eV_per_atom": -2.498, "structure_is_from": "Alexandria"}, {"formula": "In", "share_of_atoms": 0.045}], "energy_above_that_mixture_meV_per_atom": 102}, "structure": {"cell": {"a": 8.366, "b": 6.59, "c": 5.37, "beta": 92.4}, "sites": [["Zn", "4i", 0.2408, 0, 0.5286], ["In", "4g", 0, 0.2255, 0], ["F", "2c", 0, 0, 0.5], ["F", "4i", 0.4331, 0, 0.7653], ["F", "8j", 0.217, 0.284, 0.7287]], "relaxed_in": "r²SCAN", "before_relaxation": {"source": "a calculated one from the Alexandria database", "space_group": "C2/m", "cell": {"a": 8.568, "b": 6.691, "c": 5.464, "beta": 92.27}, "sites": [["Zn", "4i", 0.2403, 0, 0.5289], ["In", "4g", 0, 0.2261, 0], ["F", "2c", 0, 0, 0.5], ["F", "4i", 0.4312, 0, 0.7676], ["F", "8j", 0.2161, 0.2833, 0.7285]]}}, "notes_on_the_results": {"notes": ["Through its 6 F, Zn shares edges with 2 Zn and 2 In, and corners with 1 Zn (Zn–F–Zn 180°) and 6 In. Through its 6 F, In shares edges with 2 Zn and 3 In, and corners with 6 Zn.", "No lower state came from starting with parallel or opposed spins.", "In our runs, under 1% of the halogen-rich crystals that began from a measured structure were metals without moments. So the real crystal may distort, split its valences or take moments, and have a gap, though HSE06 seldom opened one in such a metal's own structure."]}, "run_times": {"relaxation_and_ground_state": ["The learned potential PET-MAD, first guess at the structure, which DFT may not use (11 atoms): 12 s on 4 vCPUs (Intel Xeon).", "r²SCAN single point, 8 runs (11 atoms): from 9 s (160 k-points, light settings) to 19 s (72 k-points, spin-polarised) on 4 vCPUs (AMD EPYC), summing to 1.9 min.", "r²SCAN single point, 5 runs: from 8 s (22 atoms, 72 k-points, spin-polarised, light settings) to 13 s (22 atoms, 80 k-points, spin-polarised, light settings) on 16 vCPUs (AMD EPYC), summing to 51 s.", "r²SCAN relaxation (11 atoms, 240 k-points, 7 steps): 11 s on 16 vCPUs (AMD EPYC).", "r²SCAN single point with band energies (11 atoms, 324 k-points, bands at 411 k-points): 11 s on 16 vCPUs (AMD EPYC).", "Together these used 28 vCPU-minutes."]}}